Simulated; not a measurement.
{"formula": "Ba3AuSn3", "space_group": "C2/m", "property": "orbital make-up of the electronic states", "method": {"name": "r²SCAN, with Löwdin's projections of the states", "program": "our DFT code", "known_error": "In our tests on 61 crystals, our DFT code and VASP agreed within 0.05 eV on a centre and 1 point on a share nine times in ten, but another choice of orbitals often changes a share by 10 to 60% of itself, and typically moves a centre by 0.1 eV, or by 0.3 for an early metal's d and 0.7 for a metal's p."}, "notes": ["Our DFT code projects the states on free atoms' orbitals, made orthogonal by Löwdin's method, and our own script averages over energy, so counts and shares are approximate.", "A shell's centre is the mean energy of the middle 80% of its filled states, over all its element's atoms, and its marks are the means around their 10% and 90% points. Its count includes its share of the bonds, so a formally empty shell has one too.", "Energies are from the Fermi level, and states are counted down to −12 eV, or −17 for Ba 5p, Sn 5s and Sn 5p. A shell may have gaps between its marks, so its centre is a mean and needn't be a level. Weight in a distant band can pull a mark far out, and the centre too.", "Densities of states are of both spins, and are converged to about 5%, except beside narrow peaks and in dips. Those at the Fermi level are averaged over about 0.1 eV, so beside a steep edge they take in its tail.", "The rest of the states lies in shells that aren't named, such as most elements' outer s, or in no orbital, as between the atoms. Most metals' empty p shells aren't projected on, so their neighbours' counts and shares take in part of that weight.", "The empty d shell of Ba is projected on for the shares, and not for the counts.", "The d shell of Ba is wide enough to take in part of the neighbours' states, so its weight at the Fermi level can be too high.", "These states are calculated without spin–orbit coupling, which would split Au 5d, Ba 5p and Sn 5p."], "values": {"filled_shells": {"Ba 5p": {"electrons_per_atom": 6.0, "centre_eV": -13.89, "lower_mark_eV": -14.1, "upper_mark_eV": -13.7}, "Au 5d": {"electrons_per_atom": 9.8, "centre_eV": -4.28, "lower_mark_eV": -4.8, "upper_mark_eV": -3.8}, "Sn 5s": {"electrons_per_atom": 1.6, "centre_eV": -6.95, "lower_mark_eV": -8.4, "upper_mark_eV": -3.6}, "Sn 5p": {"electrons_per_atom": 3.6, "centre_eV": -1.63, "lower_mark_eV": -5.4, "upper_mark_eV": -0.4}}, "states_at_the_fermi_level_per_eV_per_atom": 0.4, "mean_states_per_eV_per_atom_in_ranges_from_the_fermi_level": {"−1.5 to 0 eV": 0.72, "−0.3 to 0 eV": 0.49, "0 to 0.3 eV": 0.3, "0 to 1.5 eV": 0.55}, "shares_at_the_fermi_level_percent": {"Sn 5p": 50, "Ba 5d": 39, "Au 5d": 3, "Sn 5s": 1, "the rest": 7}, "states_at_the_fermi_level_per_eV_per_atom_of_its_element": {"Ba 5d": 0.37, "Au 5d": 0.091, "Sn 5s": 0.009, "Sn 5p": 0.47}}, "structure": {"cell": {"a": 12.702, "b": 5.028, "c": 16.863, "beta": 109.86}, "sites": [["Ba", "4i", 0.0402, 0, 0.2723], ["Ba", "4i", 0.1739, 0, 0.5793], ["Ba", "4i", 0.3134, 0, 0.8952], ["Au", "4i", 0.4137, 0, 0.1288], ["Sn", "4i", 0.0654, 0, 0.9464], ["Sn", "4i", 0.3343, 0, 0.2695], ["Sn", "4i", 0.4637, 0, 0.575]], "relaxed_in": "r²SCAN", "starting_structure": "a calculated one from the Alexandria database"}, "ground_state": {"method": "r²SCAN", "program": "our DFT code", "energy_above_hull_meV_per_atom": 29, "magnetic_order": "none"}, "notes_on_the_results": {"notes": ["Within 1.5 eV of the Fermi level the density of states, per eV and atom and averaged over about 0.1 eV, is highest (1.06) at +0.90 eV. It stays above half of that from +0.73 to +1.48 eV. Within 1.5 eV of the Fermi level it is lowest (0.21) at +0.50 eV."]}, "run_times": {"this_property": ["Our DFT code, r²SCAN single point with density of states, 2 runs (14 atoms, 8×8×8 k-mesh, 14×14×14 k-mesh for the density of states): 4.0 to 6.1 min each on 16 vCPUs.", "Of these, the runs added for the analysis of the shells (methods run: r²SCAN) used 64 vCPU-minutes.", "Of these, the runs added for the analysis of the Fermi level (methods run: r²SCAN) used 98 vCPU-minutes.", "A calculation may also rest on runs that weren't added for it."]}}